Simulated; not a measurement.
{"formula": "MnPdF6", "space_group": "R-3", "property": "band gap", "method": {"name": "HSE06, without phonons or spin–orbit coupling", "program": "dft", "known_error": "In our tests on 44 magnetic insulators of 3d metals, HSE06 missed the measured gap, mostly an edge of absorption, by 0.7 eV on average, and was usually too wide."}, "notes": ["Those differ slightly, which adds to the error of any difference between the runs, and can by itself fail a check.", "Whether the gap is direct is judged in the zone of the magnetic cell, which is twice as large as the crystal's primitive cell and folds its bands.", "Excitations within a partly filled d shell can absorb light far below this gap.", "The remaining notes are on the crystal's structure and ground state.", "r²SCAN+U can choose the wrong magnetic order, or give one to a crystal that really has none."], "caution": "The crystal's structure or ground state is in some doubt; see the notes after the results.", "structure": {"cell": {"a": 4.992, "c": 13.768}, "sites": [["Mn", "3a", 0, 0, 0], ["Pd", "3b", 0, 0, 0.5], ["F", "18f", -0.0352, 0.3349, 0.2569]], "relaxed_in": "r²SCAN+U (U = 1.7 eV on Mn)", "starting_structure": "a calculated one, made by putting other elements into a structure from the Materials Project or the Crystallography Open Database and relaxing it with the learned potential PET-OMat"}, "values": {"band_gap_eV": 3.33, "gap_type": "indirect, but nearly direct", "least_direct_gap_eV": 3.35, "sizes_of_the_largest_moments_within_atomic_spheres_μB": {"Mn": 2.56, "Pd": 1.46}}, "ground_state": {"method": "r²SCAN+U", "program": "dft", "energy_above_hull_meV_per_atom": 0, "band_gap_eV": 1.84, "magnetic_order": "antiferromagnetic", "kind_of_order_is_decided_in_this_method": false}, "notes_on_the_results": {"notes": ["The remaining notes are on the crystal's structure and ground state.", "In its magnetic order, a distortion shifts atoms by up to 0.02 Å, which is averaged out in the structure that is given.", "The search for the ground state also went on from the structure and moments of another calculation of this crystal, which had ended lower than its usual starts, and whose times aren't counted here. That calculation began from its own structure, in space group R-3, which may have been a measured one."]}, "run_times": {"this_property": ["HSE06 single point with band energies (16 atoms, 48 k-points, bands at 8 k-points, spin-polarised): 91 s on 16 vCPUs (Intel Xeon).", "PBEsol+U single point (16 atoms, 18 k-points, spin-polarised): 36 s on 4 vCPUs (Intel Xeon).", "PBEsol+U single point (16 atoms, 18 k-points, spin-polarised): 6 s on 16 vCPUs (Intel Xeon).", "HSE06 single point with band energies, 2 runs (16 atoms, 48 k-points, bands at 8 k-points, spin-polarised): 11 to 14 min each on 16 vCPUs (Intel Xeon).", "PBEsol+U search for the lowest filling of the orbitals (16 atoms, 18 k-points, spin-polarised, light settings): 36 s on 4 vCPUs (Intel Xeon).", "Together these used 7.1 vCPU-hours."]}}